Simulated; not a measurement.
{"formula": "Mg2Pd3Cu3", "space_group": "Pmmm", "property": "optical response and colour of a metal", "method": {"name": "r²SCAN", "program": "dft", "known_error": "In our tests on 21 metals, its reflectance near 633 nm missed the measured one by 4 percentage points in the median, but by 19 to 28 in copper, TiN and AuAl₂, and in an earlier test by 38 in VN."}, "notes": ["The spectrum is that of independent particles, without local fields or spin–orbit coupling. The free electrons' damping isn't calculated, but taken as 0.1 eV. The transitions between bands are smeared by 0.1 eV, and their lifetimes, which would smooth peaks and dips, are left out.", "A reflectance is a flat surface's at normal incidence, and the colour is that of its mirror reflection in daylight. They and ε are means over polarisations. The film is free-standing and has that mean ε, and the sunlight is AM1.5G. The sphere is far smaller than the wavelength, and a value for a range is a mean over photon energy.", "r²SCAN puts the filled d bands of Cu too high, so any transitions from them begin too low, in a true metal by some tenths of an eV.", "The lowest plasmon is taken as the first energy at which ε₁ rises through zero with an ε₂ under 2, or under 5 if that zero is sharp."], "values": {"unscreened_plasma_energy_of_free_electrons_eV": 5.56, "least_unscreened_plasma_energy_over_polarisations_eV": 5.35, "polarisation_of_plasmon_and_onset": "none, as they are those of the mean ε", "lowest_plasmon_eV": null, "interband_onset_eV": null, "reflectance_percent": {"450 nm": 58, "550 nm": 64, "633 nm": 65, "650 nm": 65}, "permittivity_at_633_nm": {"ε1": -9.5, "ε2": 18}, "interband_ε2": {"0.5 eV": 40, "0.75 eV": 53, "1 eV": 33, "1.25 eV": 36, "1.5 eV": 24, "2 eV": 17, "3 eV": 8.9, "5 eV": 5.5}, "plasmonic_quality_−ε1/ε2_at_633_nm": 0.52, "colour_CIELAB": {"L*": 84, "a*": -1, "b*": 5, "C*": 5}, "sunlight_absorbed_by_an_opaque_piece_percent": 32, "daylight_through_a_10_nm_film_percent": 26, "width_of_hyperbolic_range_eV": 0.0, "absorption_of_a_small_sphere_in_water_um2_per_um3": {"400 to 700 nm": 20, "700 to 1350 nm": 4.3}, "mean_interband_ε2_from_800_to_2500_nm": 38}, "structure": {"cell": {"a": 3.899, "b": 4.002, "c": 7.146}, "sites": [["Mg", "2q", 0, 0, 0.2477], ["Pd", "1b", 0.5, 0, 0], ["Pd", "1d", 0.5, 0, 0.5], ["Pd", "1e", 0, 0.5, 0], ["Cu", "1g", 0, 0.5, 0.5], ["Cu", "2t", 0.5, 0.5, 0.2553]], "relaxed_in": "r²SCAN", "starting_structure": "a calculated one from the Alexandria database"}, "ground_state": {"method": "r²SCAN", "program": "dft", "energy_above_hull_meV_per_atom": 43, "magnetic_order": "none"}, "notes_on_the_results": {"notes": ["The free electrons' plasma energy is 5.56 eV (5.5 along a, 5.3 along b and 5.8 along c). The mean ε₁ first rises through zero at 8.10 eV, but with an ε₂ of 2.4 that is too damped to count as a plasmon. With such a loss a zero counts only if its width is under a fifth of its energy, and this one's width is more than that energy. The mean ε has no plasmon up to 24 eV.", "Up to 8 eV, the mean ε₂ of the transitions between bands has a local peak of 56 at 0.7 eV. It is already over 1 at 0.3 eV, the lowest energy that is looked at, so no onset is given.", "At 633 nm, depending on the polarisation, it reflects 64% along a, 61% along b and 69% along c, a contrast of 8 points.", "The absorption of a small sphere of it in water has no strong, clear peak between 0.5 and 5 eV, but rises to 86 μm² per μm³ by 5 eV. The sphere's plasmon needs ε₁ near −3.5 and a small ε₂.", "From 7.81 eV to 8 eV, the highest that is looked at, ε₁ is negative for one polarisation and positive for another, and that is the widest of several such stretches. But to count as hyperbolic it has to be larger in size than ε₂ in both, and no such range is 0.05 eV wide. Within that stretch it comes nearest at 7.99 eV, where ε is −0.08 + 2.4i along a, 0.06 + 2.5i along b and −0.10 + 2.3i along c."]}, "run_times": {"this_property": ["r²SCAN single point with independent-particle optics (8 atoms, 540 k-points, 270-point k-mesh for the optics, 118 bands, k·p interpolation between the k-points): 1.8 min on 4 vCPUs (AMD EPYC)."]}}